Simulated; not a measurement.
{"formula": "ReB2", "space_group": "P6_3/mmc", "property": "relaxed structure and ground state", "method": {"name": "RPBE", "program": "dft", "in_general": "The crystal is relaxed with density functional theory in a plane-wave PAW code, using RPBE, a GGA functional, with spin. DFT starts from a learned potential's guess (PET-MAD or PET-OMat) where that lies near the starting structure, and from the starting structure too where the guess goes far. A few collinear magnetic orders are tried wherever a moment survives, and the relaxation keeps the starting symmetry unless such an order lowers it. All this is at 0 K, for perfectly ordered crystals, without zero-point energy, spin–orbit coupling, a Hubbard U or long-range dispersion forces."}, "values": {"volume_Å3_per_atom": 9.28, "density_g_per_cm3": 12.4, "formation_energy_eV_per_atom": -0.426, "band_gap_eV": 0.0, "magnetic_order": "none"}, "structure": {"cell": {"a": 2.924, "c": 7.52}, "sites": [["Re", "2c", "1/3", "2/3", 0.25], ["B", "4f", "1/3", "2/3", 0.5478]], "relaxed_in": "RPBE", "starting_structure": "a measured one from the Crystallography Open Database", "before_relaxation": {"space_group": "P6_3/mmc", "cell": {"a": 2.9, "c": 7.478}, "sites": [["Re", "2c", "1/3", "2/3", 0.25], ["B", "4f", "1/3", "2/3", 0.548]]}}, "measured": ["Measured at an unlisted temperature: a = 2.900 Å and c = 7.478 Å (Acta Crystallographica, 1962; COD 2310090). The relaxed volume is 2.2% larger. In the measured cell, the relaxed fractional coordinates put every atom within 0.01 Å of its measured place."], "notes_on_the_results": {"notes": ["Relaxed ReB₂: space group P6_3/mmc, 6 atoms in the primitive cell, 9.28 Å³ per atom, 12.40 g/cm³", "Neighbours: Re has 8 B (2 at 2.24 and 6 at 2.27 Å) and 6 Re at 2.92 Å. B has 3 B at 1.83 Å and 4 Re (1 at 2.24 and 3 at 2.27 Å).", "Formation energy: −0.426 eV per atom, from hcp Re (space group P6_3/mmc) and α-rhombohedral B (space group R-3m).", "Magnetism: no moments. No lower state came from starting with parallel spins.", "Band gap (RPBE): none, so it is a metal. The density of states at the Fermi level, averaged over about 0.1 eV, is 0.22 per eV per atom."]}, "run_times": {"this_calculation": ["RPBE single point, 5 runs (6 atoms): from 2 s (720 k-points, light settings) to 7 s (720 k-points, spin-polarised, light settings) on 4 vCPUs, summing to 20 s.", "RPBE relaxation, 2 runs (6 atoms): 11 s (2,023 k-points, 5 steps) and 18 s (845 k-points, 8 steps) on 4 vCPUs (AMD EPYC).", "RPBE single point with band energies (6 atoms, 1,014 k-points, bands at 278 k-points): 4 s on 4 vCPUs (AMD EPYC).", "Together these used 3.5 vCPU-minutes."]}}